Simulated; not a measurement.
{"formula": "LiSrC3O3N3", "space_group": "C2/c", "property": "refractive index and optical absorption", "method": {"name": "r²SCAN by independent particles, moved to HSE06's gap, without excitons, local fields, phonons or spin–orbit coupling", "program": "dft", "known_error": "In our tests on 54 crystals with direct gaps over 1.2 eV, it missed the refractive index measured below the gap by 3% on average, while Abbe numbers were about a quarter too high, and absorption near the edge was often only half the measured."}, "notes": ["Local fields, which are strong in a molecule or a molecular ion, would lower the index most along its bonds, and can halve the birefringence, though they hardly changed a carbonate's.", "Coordinates of k are in the reciprocal axes of the conventional cell.", "The remaining notes are on the crystal's structure and ground state.", "The gap in r²SCAN is typically 20 to 30% too narrow, by our tests."], "values": {"refractive_index_at_long_wavelengths": 1.79, "electronic_permittivity": 3.2, "refractive_index_at_589_nm": 1.82, "refractive_index_at_589_nm_by_polarisation": {"at 8° from c": 1.56, "along b": 1.93, "nearly perpendicular to the bc plane": 1.94}, "birefringence_at_long_wavelengths": 0.348, "birefringence_at_589_nm": 0.376, "abbe_number": 37, "onset_of_direct_absorption_at_1_per_μm_eV": 5.87, "onset_above_band_gap_eV": 0.18, "onset_of_direct_absorption_at_10_per_μm_eV": 6.09, "direct_absorption_at_589_nm_per_μm": 0, "efficiency_of_an_ideal_solar_cell_0.5_μm_thick_by_direct_absorption_percent": 0.0}, "structure": {"cell": {"a": 11.679, "b": 6.806, "c": 12.407, "beta": 102.87}, "sites": [["Li", "8f", 0.1471, 0.132, 0.0729], ["Sr", "8f", 0.1691, 0.1026, 0.3439], ["C", "8f", 0.0203, 0.2126, 0.6273], ["C", "8f", 0.0786, 0.4669, 0.1518], ["C", "8f", 0.1162, 0.4617, 0.9148], ["O", "8f", 0.042, 0.0277, 0.6392], ["O", "8f", 0.164, 0.3435, 0.1784], ["O", "8f", 0.2221, 0.4758, 0.4471], ["N", "8f", 0.0324, 0.4012, 0.381], ["N", "8f", 0.093, 0.2659, 0.915], ["N", "8f", 0.1082, 0.3414, 0.6582]], "relaxed_in": "r²SCAN", "starting_structure": "a measured one from the Crystallography Open Database"}, "ground_state": {"method": "r²SCAN", "program": "dft", "energy_above_hull_meV_per_atom": 0, "magnetic_order": "none"}, "notes_on_the_results": {"notes": ["Every transition is moved up by 0.94 eV, which makes the least direct gap 5.69 eV, as in HSE06. That is also its band gap.", "The transition across r²SCAN's least direct gap, at a point near k = (0, 0.5, 0), is weak: its Kane energy 2|p|²/m is 0.02 eV, as a mean over polarisations. The first transition at that point whose mean Kane energy is 1 eV or more lies 0.62 eV higher.", "Some polarisation reaches 1 per μm at 5.85 eV, and at 6.01 eV all of them do, a spread of 0.16 eV. The first polarisation lies at 28° from a and the last at 7° from c, 81° apart.", "Up to 13 eV, the mean ε₂, smoothed, has a peak of 8.8 at 6.8 eV.", "The onsets share the error of HSE06's gap. In our tests on crystals other than halides to which it gave 4 to 6 eV, HSE06 missed 14 measured band gaps by 0.4 eV on average, nearly always too narrow, and 28 edges of absorption by as much, either way."]}, "run_times": {"this_property": ["HSE06 single point with band energies (44 atoms, 15 k-points, bands at 6 k-points): 50 s on 16 vCPUs (AMD EPYC).", "r²SCAN single point with independent-particle optics, 2 runs (44 atoms, 32 k-points): 24 s (1 k-point for the optics, 95 empty bands) and 5.2 min (133 empty bands) on 16 vCPUs (AMD EPYC).", "Together these used 1.7 vCPU-hours."]}}